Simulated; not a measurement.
{"formula": "La3TaO7", "space_group": "Cmcm", "property": "Seebeck coefficient against doping and temperature", "of": {"carriers": "holes"}, "method": {"name": "Boltzmann equation at a constant relaxation time, on r²SCAN's bands with spin–orbit coupling", "program": "The DFT code and BoltzTraP2 26.3.1", "known_error": "In our only tests with gaps over 1 eV in r²SCAN, on three oxides and TiCoSb, whose gaps reach 2.2 eV, it fell short of all 14 measured coefficients, typically by a third."}, "notes": ["BoltzTraP2 interpolated the bands from 223 k-points that symmetry leaves distinct, and misses further points near the edges by about 1 meV.", "Each mass is that of one parabolic band with as many holes and the same conductivity or Seebeck coefficient.", "The values without an axis are for grains of all orientations side by side.", "While one sign of carrier conducts, the coefficient depends on how the relaxation time changes with energy, and not on its length. The second set of values has scattering in proportion to the density of states, which in doped crystals missed measurements by more, nearly always falling short, and sometimes had the wrong sign.", "The highest power factor is sought among the dopings of 10¹⁷ to 10²¹ per cm³ that give the coefficient the carriers' own sign, and leave the Fermi level within 0.5 eV of the gap.", "Doping only moves the Fermi level in the static crystal's bands, which is crude at 10²¹ per cm³. Phonon drag and polarons are left out, and whether the crystal can be so doped or so heated isn't calculated.", "The remaining notes are on the crystal's structure and ground state.", "In a wide-gap oxide of Ti, V, Nb, Ta, Mo or W, the gap in r²SCAN is typically 0 to 15% below the measured edge of absorption, by our tests."], "structure": {"cell": {"a": 11.198, "b": 7.58, "c": 7.778}, "sites": [["La", "4a", 0, 0, 0], ["La", "8g", 0.2269, 0.2982, 0.25], ["Ta", "4b", 0, 0.5, 0], ["O", "4c", 0, 0.4375, 0.25], ["O", "8g", 0.1301, 0.0246, 0.25], ["O", "16h", 0.1242, 0.315, 0.533]], "relaxed_in": "r²SCAN", "starting_structure": "a calculated one from the Materials Project"}, "values": {"net_doping_per_cm3": [1e+18, 1e+19, 1e+20, 1e+21], "seebeck_coefficient_microvolt_per_K": {"300 K": [627, 429, 235, 80], "600 K": [716, 518, 321, 140], "900 K": [768, 570, 372, 181]}, "seebeck_coefficient_with_scattering_by_density_of_states_microvolt_per_K": {"300 K": [581, 383, 192, 27], "600 K": [657, 459, 262, 74], "900 K": [707, 509, 311, 117]}, "seebeck_coefficient_by_axis_microvolt_per_K": {"a": {"300 K": [655, 457, 263, 112], "600 K": [755, 556, 360, 174], "900 K": [798, 600, 402, 207]}, "b": {"300 K": [619, 421, 227, 64], "600 K": [697, 499, 302, 116], "900 K": [746, 548, 350, 158]}, "c": {"300 K": [629, 431, 236, 91], "600 K": [730, 532, 336, 162], "900 K": [790, 592, 395, 207]}}, "conductivity_over_relaxation_time_1e18_per_ohm_m_s": {"300 K": [0.013, 0.13, 1.2, 10], "600 K": [0.0099, 0.098, 0.97, 8.1], "900 K": [0.0069, 0.069, 0.68, 5.9]}, "conductivity_over_relaxation_time_by_axis_1e18_per_ohm_m_s": {"a": {"300 K": [0.0072, 0.072, 0.74, 8.5], "600 K": [0.0075, 0.075, 0.75, 7.4], "900 K": [0.0062, 0.062, 0.62, 5.8]}, "b": {"300 K": [0.026, 0.26, 2.5, 19], "600 K": [0.018, 0.18, 1.8, 13], "900 K": [0.012, 0.12, 1.1, 9.2]}, "c": {"300 K": [0.0046, 0.046, 0.46, 3.9], "600 K": [0.0038, 0.038, 0.38, 3.3], "900 K": [0.0029, 0.029, 0.29, 2.6]}}, "fermi_level_below_the_valence_band_top_eV": {"300 K": [-0.13, -0.07, 0.0, 0.11], "600 K": [-0.31, -0.19, -0.07, 0.07], "900 K": [-0.53, -0.36, -0.17, 0.02]}, "conductivity_mass_in_electron_masses": {"300 K": [2.2, 2.2, 2.3, 2.7], "600 K": [2.9, 2.9, 2.9, 3.5], "900 K": [4.1, 4.1, 4.1, 4.8]}, "seebeck_mass_in_electron_masses": {"300 K": [2.8, 2.8, 2.8, 2.8], "600 K": [2.8, 2.8, 2.8, 2.8], "900 K": [2.8, 2.8, 2.8, 2.7]}, "highest_power_factor_over_relaxation_time_1e10_W_per_m_K2_s": {"300 K": 8.1, "600 K": 16, "900 K": 19}, "doping_at_that_power_factor_per_cm3": {"300 K": 3e+20, "600 K": 7e+20, "900 K": 1e+21}, "seebeck_coefficient_at_that_power_factor_microvolt_per_K": {"300 K": 149, "600 K": 171, "900 K": 184}, "gap_of_these_bands_eV": 3.95}, "ground_state": {"method": "r²SCAN", "program": "dft", "energy_above_hull_meV_per_atom": 0, "magnetic_order": "none"}, "notes_on_the_results": {"notes": ["The bands have a gap of 3.95 eV, against a gap of 3.98 eV without spin–orbit coupling. r²SCAN puts empty f bands too low and filled ones too high, so these results would be unreliable if the narrow f bands of La lay near a band edge, which this calculation doesn't tell.", "Within 0.3 eV of their top, the valence bands have maxima at the zone-boundary point k = (1, 0, 0) (one valley) and at a point near k = (0, 0.43, 0.44) (2 valleys, 0.18 eV lower). Here k is in the reciprocal axes of the conventional cell. Valleys with a barrier of under 15 meV between them count as one."]}, "run_times": {"this_property": ["r²SCAN+SOC single point with band energies, 3 runs (22 atoms, 36 k-points): from 3.7 min (bands at 32 k-points) to 9.8 min (bands at 147 k-points) on 16 vCPUs, summing to 18 min.", "BoltzTraP2, band interpolation and Boltzmann transport (22 atoms, 24 bands, 223 irreducible k-points): 5 s on 4 vCPUs (Intel Xeon).", "BoltzTraP2, band interpolation and search for valleys (22 atoms, 24 bands, 223 irreducible k-points): 2 s on 4 vCPUs (Intel Xeon).", "Together these used 4.8 vCPU-hours."]}}